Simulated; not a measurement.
{"property": "binding energies and charge levels of a defect pair", "host": "fluorite CaF₂", "formula": "CaF2", "space_group": "Fm-3m", "defect": "La on a site of Ca next to an interstitial F", "symbol": "La_Ca–F_i", "method": "The defects' values and the gaps are calculated by DFT, and not measured. The main ones are the hybrid HSE06's, with PBE0's and r²SCAN's beside them where those were obtained. The program is the DFT code (and for some runs version 0.2.0), a plane-wave PAW code, at 420 eV, with one mean-value k-point in each supercell. In every functional the cell is held at r²SCAN's lattice, and the host's sites and the distances between them are r²SCAN's. At each charge r²SCAN relaxed many starts in the small cell (sites, bonds made or broken, spins and random moves), and the best of those in the main cell. HSE06 then relaxed the best few at the charges that might be stable, with further starts where a carrier might settle on one atom. PBE0, whose gap is wider, relaxed HSE06's lowest states again. Charged cells have Kumagai and Oba's correction (Phys. Rev. B 89, 195205), by our own code, with the static permittivity. Band edges are the perfect crystal's in the same functional, a hybrid's from a coarse mesh plus r²SCAN's change to a fine one, and they aren't shifted to the measured gap. As a check of the size, r²SCAN's lowest structures were relaxed again in the large cell. There is no spin–orbit coupling, dispersion term or vibrational energy. Each run's spin is collinear and fixed. Open shells with no net spin were tried only on dangling bonds in a covalent crystal, or where some moments had turned over by themselves. Holes on separate anions were mostly tried only with parallel spins, so their net spin is undecided.", "known_error": "Against 60 measured levels of pairs, most of them in Si and none a deep one in an oxide, this method's HSE06 missed by 0.09 eV on average and by at most 0.42, so close levels or spins may be in the wrong order, and 14 of the 60 came out metastable or at or beyond a band's edge. Against 18 measured binding energies HSE06 missed by 0.21 eV on average and by at most 0.74, nearly always binding too strongly. Other functionals' values weren't checked against measurements. Levels in wide-gap oxides and nitrides are probably less sure, since they move with the share of exact exchange. The large cell moved about 95% of r²SCAN's levels and bindings by 0.09 eV or less, though it tends to move a layered host's further. Searching 61 defects again, with three times the random moves, found a lower state in HSE06 for 5 of them, by 0.2 to 0.5 eV, and at 7 of 183 stable charges.", "definitions": "The two parts are nearest neighbours of their kinds of site, and an interstitial lies beside its partner or on an atom beside it. A binding energy is the separate parts' energy less the pair's, so it's positive where they attract. At a fixed charge the parts share it in the cheapest way that their counted states allow, which may leave a hole (h⁺) or an electron (e⁻) to the crystal. At a given Fermi level each has its own stable charge, and electrons come and go at that level. A neutral defect is the lowest of its neutral state and its charged ones with their carriers given to the crystal, at the band's edge or self-trapped. Each charge has the lowest sites, shape and spin that were found for it, so a level may join states on unlike sites. Levels are thermodynamic. Stable charges, structures and unlabelled values are HSE06's. A level at or just beyond an edge is of a localised state, and may lie inside the real gap, above all where HSE06's is too narrow. Another functional's values are for the same charges, from its own valence band, and may lie outside its own gap. They're left out where no such state was obtained in it, or its lowest isn't counted. A state isn't counted if a carrier has over 30% of its weight spread on the far half of the atoms, so shallow, hydrogen-like levels are missing, and such a donor or acceptor shows as charged across the gap. Nor is one in which the host breaks down at an extreme charge, by joining its anions with more holes than the parts bring or by further atoms leaving their sites, though most that have a milder charge's shape do count, as do most pairs with v_O at +2. Such states weren't searched in full. A state's energy is its cell's less the perfect cell's, with its electrons exchanged at the valence band's top and no reservoir for its atoms. Its nearest atoms are in Å from its middle. An atom's moment is the spin in its share of the cell, which can be a neighbour's dangling bond's. A small v is a vacancy.", "notes_with_values_in_HSE06_unless_they_name_another_method": ["Some of these results are doubtful; see the notes after them."], "band_gap_eV": {"HSE06": 9.45, "PBE0": 10.22, "r2SCAN": 8.03}, "binding_energies": {"at_fixed_charge": [{"reaction": "La_Ca(+1) + F_i(0) → La_Ca–F_i(+1)", "binding_eV": {"HSE06": 0.13, "PBE0": 0.14, "r2SCAN": 0.15, "r2SCAN_in_the_large_cell": 0.13}}, {"reaction": "La_Ca(+1) + F_i(-1) → La_Ca–F_i(0)", "binding_eV": {"HSE06": 0.89, "PBE0": 0.89, "r2SCAN": 0.89, "r2SCAN_in_the_large_cell": 0.89}}, {"reaction": "La_Ca(0) + F_i(-1) → La_Ca–F_i(-1)", "binding_eV": {"HSE06": 0.44, "PBE0": 0.44, "r2SCAN": 0.41, "r2SCAN_in_the_large_cell": 0.43}}, {"reaction": "La_Ca(-1) + F_i(-1) → La_Ca–F_i(-2)", "binding_eV": {"HSE06": -0.15, "PBE0": -0.16, "r2SCAN": -0.12, "r2SCAN_in_the_large_cell": -0.09}}], "by_fermi_level_in_HSE06": [{"fermi_level": "the host's own trapped hole's", "reaction": "La_Ca(+1) + F_i(+1) + e⁻ → La_Ca–F_i(+1)", "binding_eV": {"HSE06": -0.24}}, {"fermi_level": "mid-gap", "reaction": "La_Ca(+1) + F_i(-1) → La_Ca–F_i(0)", "binding_eV": {"HSE06": 0.89}}, {"fermi_level": "the conduction band's bottom", "reaction": "La_Ca(-2) + F_i(-1) → La_Ca–F_i(-2) + e⁻", "binding_eV": {"HSE06": -0.26}}], "between_neutral_defects_in_HSE06": {"binding_eV": {"HSE06": 7.52}, "with_their_carriers_in_the_crystal": []}}, "stable_charges_in_HSE06": [1, 0, -1, -2], "charge_transition_levels": [{"transition": "(+1/0)", "above_valence_band_eV": {"HSE06": 1.22, "PBE0": 1.61, "r2SCAN": 0.27, "r2SCAN_in_the_large_cell": 0.26}, "below_conduction_band_in_HSE06_eV": 8.23}, {"transition": "(0/-1)", "above_valence_band_eV": {"HSE06": 9.06, "PBE0": 9.46, "r2SCAN": 7.85, "r2SCAN_in_the_large_cell": 7.84}, "below_conduction_band_in_HSE06_eV": 0.4}, {"transition": "(-1/-2)", "above_valence_band_eV": {"HSE06": 9.37, "PBE0": 9.78, "r2SCAN": 8.22, "r2SCAN_in_the_large_cell": 8.2}, "below_conduction_band_in_HSE06_eV": 0.08}], "parts_alone": {"La_Ca": {"stable_charges_in_HSE06": [1, 0, -1, -2], "charge_transition_levels": [{"transition": "(+1/0)", "above_valence_band_eV": {"HSE06": 8.61, "PBE0": 9.01, "r2SCAN": 7.37, "r2SCAN_in_the_large_cell": 7.38}, "below_conduction_band_in_HSE06_eV": 0.84}, {"transition": "(0/-1)", "above_valence_band_eV": {"HSE06": 8.78, "PBE0": 9.18, "r2SCAN": 7.7, "r2SCAN_in_the_large_cell": 7.68}, "below_conduction_band_in_HSE06_eV": 0.67}, {"transition": "(-1/-2)", "above_valence_band_eV": {"HSE06": 9.35, "r2SCAN": 8.13}, "below_conduction_band_in_HSE06_eV": 0.11}]}, "F_i": {"stable_charges_in_HSE06": [1, 0, -1], "charge_transition_levels": [{"transition": "(+1/0)", "above_valence_band_eV": {"HSE06": 0.77, "PBE0": 1.16, "r2SCAN": -0.15, "r2SCAN_in_the_large_cell": -0.15}, "below_conduction_band_in_HSE06_eV": 8.68}, {"transition": "(0/-1)", "above_valence_band_eV": {"HSE06": 1.97, "PBE0": 2.36, "r2SCAN": 1.01, "r2SCAN_in_the_large_cell": 1.02}, "below_conduction_band_in_HSE06_eV": 7.48}]}}, "states": [{"method": "HSE06", "charge": 1, "stable_for_fermi_levels_eV": [0.0, 1.22], "net_spin_μB": 1, "structure": "One La lies on an 8-fold site of Ca, with 9 F at 2.37 to 2.85 Å. One F lies between the sites, with 4 F at 1.92 to 2.44 Å, 3 Ca at 2.60 to 2.63 Å and 1 La at 2.85 Å. Those two atoms are 2.85 Å apart. Its largest moments, in μB, are 0.61 on F and 0.37 on F.", "energy_eV": {"HSE06": -5247.223}, "of_which_Kumagai_Oba_correction_eV": 0.413, "nearest_atoms": ["La -1.42 -0.08 0.08", "F 1.42 0.08 -0.08", "F 2.52 1.20 -1.19", "F -0.20 1.36 -1.36", "F -0.06 -1.47 1.47", "F -2.83 -1.47 -1.26", "F -2.87 1.26 -1.27", "F -2.83 1.26 1.47", "F -2.80 -1.47 1.47", "F -0.14 1.33 1.54", "F -0.13 -1.55 -1.32", "F 2.69 -1.57 -1.33", "F 2.69 1.34 1.58", "F 2.66 -1.51 1.52", "Ca 3.99 -0.16 0.17", "Ca 1.26 -0.18 -2.68", "Ca 1.26 2.69 0.18", "Ca 1.34 -0.08 2.88", "Ca 1.34 -2.87 0.09"]}, {"method": "HSE06", "charge": 0, "stable_for_fermi_levels_eV": [1.22, 9.06], "net_spin_μB": 0, "structure": "One La lies on an 8-fold site of Ca, with 9 F at 2.40 to 2.45 Å. One F lies between the sites, with 1 La at 2.41 Å, 8 F at 2.47 to 2.57 Å and 3 Ca at 2.67 to 2.68 Å. Those two atoms are 2.41 Å apart.", "energy_eV": {"HSE06": -5246.005}, "of_which_Kumagai_Oba_correction_eV": 0, "nearest_atoms": ["La 0.00 0.00 -1.20", "F 0.00 0.00 1.20", "F -1.50 -1.50 -0.07", "F 1.49 1.50 -0.07", "F -1.50 1.49 -0.07", "F 1.50 -1.50 -0.06", "F 1.36 -1.36 -2.72", "F -1.37 1.36 -2.72", "F 1.36 1.37 -2.72", "F -1.36 -1.37 -2.72", "F 1.42 -1.43 2.80", "F -1.43 -1.43 2.79", "F -1.43 1.43 2.79", "F 1.42 1.43 2.80", "Ca 2.66 0.00 1.41", "Ca 0.00 2.67 1.41", "Ca 0.00 -2.67 1.41", "Ca -2.67 0.00 1.41", "Ca 0.00 0.00 4.01"], "next_state_found": {"method": "HSE06", "higher_by_eV": {"HSE06": 0.49}, "net_spin_μB": 0, "structure": "One La lies on an 8-fold site of Ca, with 8 F at 2.31 to 2.39 Å. One F lies between the sites, with 8 F at 2.48 to 2.52 Å and 4 Ca at 2.57 to 2.60 Å. Those two atoms are 4.79 Å apart."}}, {"method": "HSE06", "charge": -1, "stable_for_fermi_levels_eV": [9.06, 9.37], "net_spin_μB": 1, "structure": "One F lies between the sites, with 1 La at 2.33 Å, 2 Ca at 2.33 to 2.35 Å and 7 F at 2.38 to 2.82 Å. One La lies on an 8-fold site of Ca, with 9 F at 2.33 to 2.55 Å. One F lies between the sites, with 1 La at 2.33 Å, 3 Ca at 2.34 to 3.02 Å and 8 F at 2.38 to 3.02 Å. A 4-fold site of F is empty, 1.73 Å from the F, 2.18 Å from the La and 1.74 Å from the F. Its largest moments, in μB, are 0.24 on La, 0.14 on Ca, 0.14 on Ca and 0.10 on F.", "energy_eV": {"HSE06": -5236.948}, "of_which_Kumagai_Oba_correction_eV": 0.027, "nearest_atoms": ["F 1.33 0.18 -0.66", "La -0.96 0.45 -0.96", "F -0.67 0.19 1.33", "Ca -1.08 -2.10 1.64", "Ca 1.65 -2.11 -1.08", "Ca 1.62 0.58 1.62", "F 0.41 -0.92 3.14", "F 3.16 -0.93 0.39", "F -2.47 -0.84 -2.46", "F -2.69 -0.85 0.27", "F 0.28 -0.86 -2.69", "F -2.51 1.96 0.31", "F 0.31 1.96 -2.51", "F 0.28 2.26 0.28", "F -2.44 1.90 -2.45", "F 3.06 1.96 0.32", "F 0.33 1.96 3.06", "F -2.48 -0.83 3.06", "F 3.06 -0.83 -2.48", "F 0.35 -3.55 0.35", "F -2.44 1.93 3.04", "F 3.03 1.92 -2.44", "Ca -1.03 0.52 4.31", "Ca 4.31 0.52 -1.03", "Ca -1.08 3.29 1.70", "Ca 1.70 3.30 -1.08"], "next_state_found": {"method": "HSE06", "higher_by_eV": {"HSE06": 0.07}, "net_spin_μB": 1, "structure": "One La lies on an 8-fold site of Ca, with 9 F at 2.42 to 2.56 Å. One F lies between the sites, with 1 La at 2.42 Å, 8 F at 2.48 to 2.61 Å and 3 Ca at 2.51 to 2.71 Å. Those two atoms are 2.42 Å apart. Its largest moments, in μB, are 0.32 on La."}}, {"method": "HSE06", "charge": -2, "stable_for_fermi_levels_eV": [9.37, 9.45], "net_spin_μB": 0, "structure": "One F lies between the sites, with 1 La at 2.38 Å, 4 Ca at 2.42 to 2.83 Å and 7 F at 2.47 to 2.71 Å. One La lies on an 8-fold site of Ca, with 9 F at 2.38 to 2.68 Å. One F lies between the sites, with 1 La at 2.38 Å, 4 Ca at 2.43 to 2.83 Å and 7 F at 2.47 to 2.72 Å. A 4-fold site of F is empty, 2.09 Å from the F, 2.11 Å from the La and 2.10 Å from the F.", "energy_eV": {"HSE06": -5227.578}, "of_which_Kumagai_Oba_correction_eV": 0.48, "nearest_atoms": ["F 1.49 0.31 -0.88", "La -0.90 0.33 -0.89", "F -0.88 0.31 1.49", "Ca 1.54 0.36 1.54", "Ca -1.01 -2.19 1.60", "Ca 1.60 -2.19 -1.01", "F 0.37 -1.01 3.17", "F 3.17 -1.02 0.35", "F 0.32 2.14 0.32", "F -2.69 -0.97 0.26", "F 0.26 -0.98 -2.68", "F -2.45 -0.95 -2.44", "F 3.10 1.84 0.33", "F 0.34 1.86 3.10", "F 0.29 1.87 -2.55", "F -2.54 1.88 0.29", "F -2.50 -0.96 3.07", "F 3.07 -0.98 -2.52", "F -2.48 1.80 -2.48", "F 3.06 1.82 -2.49", "F -2.48 1.84 3.07", "Ca 4.27 0.40 -1.06", "Ca -1.04 0.41 4.27", "Ca 1.71 3.12 -1.09", "Ca -1.09 3.12 1.71", "Ca -3.76 0.43 1.68"], "next_state_found": {"method": "HSE06", "higher_by_eV": {"HSE06": 0.03}, "net_spin_μB": 2, "structure": "One F lies between the sites, with 2 Ca at 2.31 Å, 1 La at 2.34 Å and 7 F at 2.46 to 2.84 Å. One F lies between the sites, with 3 Ca at 2.28 to 2.30 Å and 7 F at 2.47 to 2.84 Å. One La lies on an 8-fold site of Ca, with 8 F at 2.34 to 2.62 Å. A 4-fold site of F is empty, 1.78 Å from the F, 1.78 Å from the F and 2.14 Å from the La. Its largest moments, in μB, are 0.61 on La, 0.29 on Ca, 0.14 on F, 0.13 on Ca and 0.13 on Ca."}}, {"method": "HSE06", "charge": -3, "stable_for_fermi_levels_eV": null, "net_spin_μB": 1, "structure": "One F lies between the sites, with 8 F at 2.49 to 2.53 Å and 4 Ca at 2.55 to 2.60 Å. One La lies on an 8-fold site of Ca, with 8 F at 2.39 to 2.75 Å. One F lies between the sites, with 1 La at 2.39 Å, 7 F at 2.49 to 2.66 Å and 4 Ca at 2.50 to 2.75 Å. A 4-fold site of F is empty, 5.96 Å from the F, 2.09 Å from the La and 2.15 Å from the F. Its largest moments, in μB, are 0.43 on La.", "energy_eV": {"HSE06": -5217.837}, "of_which_Kumagai_Oba_correction_eV": 1.187}, {"method": "HSE06", "charge": -4, "stable_for_fermi_levels_eV": null, "net_spin_μB": 2, "structure": "One F lies between the sites, with 8 F at 2.49 to 2.53 Å and 4 Ca at 2.52 to 2.60 Å. One La lies on an 8-fold site of Ca, with 8 F at 2.41 to 2.80 Å. One F lies between the sites, with 1 La at 2.41 Å, 4 Ca at 2.47 to 2.78 Å and 7 F at 2.50 to 2.68 Å. A 4-fold site of F is empty, 5.98 Å from the F, 2.09 Å from the La and 2.14 Å from the F. Its largest moments, in μB, are 0.37 on La, 0.18 on Ca, 0.15 on Ca, 0.13 on Ca and 0.10 on F.", "energy_eV": {"HSE06": -5207.211}, "of_which_Kumagai_Oba_correction_eV": 2.304}], "search": {"charges_tried": [-4, -3, -2, -1, 0, 1, 2], "r2SCAN_relaxations_in_the_small_cell": 448, "r2SCAN_relaxations_in_the_main_cell": 57, "HSE06_relaxations": 31}, "host_crystal": {"lattice": "relaxed in r²SCAN", "primitive_cell_Å": ["2.7193 -2.7193 0.0000", "-2.7193 0.0000 -2.7193", "2.7193 2.7193 0.0000"], "atoms_Å": ["Ca 0.0000 0.0000 0.0000", "F 1.3596 -1.3596 -1.3596", "F 1.3596 1.3596 -1.3596"], "static_permittivity_in_r2SCAN_xx_yy_zz": [7.2, 7.2, 7.2], "supercells": {"small": {"atoms": 72, "nearest_image_Å": 10.2}, "main": {"atoms": 120, "nearest_image_Å": 12.8, "matrix": [[-4, -3, -1], [-2, 2, 1], [-2, -3, -4]], "k_point": [0.23, -0.23, 0.25]}, "large": {"atoms": 240, "nearest_image_Å": 16.3}}}, "notes_on_the_results": {"notes_with_values_in_HSE06_unless_they_name_another_method": ["La_Ca–F_i(-1) has more of the host's atoms off their sites than at 0, so its further carriers may be held by the rearranged host as much as by the defect.", "La_Ca–F_i(-2) has another spin within 0.1 eV, so its spin is undecided.", "La_Ca–F_i(-2) has more of the host's atoms off their sites than at 0, so its further carriers may be held by the rearranged host as much as by the defect.", "La_Ca(-1) has more of the host's atoms off their sites than at +1, so its further carriers may be held by the rearranged host as much as by the defect.", "La_Ca(-2) has more of the host's atoms off their sites than at +1, so its further carriers may be held by the rearranged host as much as by the defect.", "La_Ca(-2) has more electrons than such parts usually hold, near the conduction band, so some may be the host's own.", "La_Ca(-2) wasn't searched in full, and its shape wasn't carried to further charges or to pairs, so a pair's binding against it may be too weak.", "F_i(+1) has another spin within 0.1 eV, so its spin is undecided.", "F_i(+1) has more of the host's atoms off their sites than at -1, so its further carriers may be held by the rearranged host as much as by the defect.", "In HSE06 the host traps a hole by itself, 0.40 eV from the band's edge, so a further one that a defect holds no more than 0.05 eV deeper isn't counted."]}, "run_times": ["search of many r²SCAN relaxations, four at a time, in the small cell, 11 runs (72 to 73 atoms): 399 to 2,085 s each on 16 vCPUs (AMD EPYC).", "r²SCAN relaxation, in the main cell, 58 runs: 30 to 274 s each on 8 vCPUs (AMD EPYC, Intel Xeon).", "HSE06 band edges, in the primitive cell (3 atoms): 7 s on 32 vCPUs (AMD EPYC).", "r²SCAN band edges, in the primitive cell, 2 runs (3 atoms): 5 to 17 s each on 32 vCPUs (AMD EPYC).", "HSE06 relaxation, in the main cell, 32 runs: 5 to 24 s each on one H100.", "r²SCAN relaxation, in the large cell, 6 runs: 4 to 9 s each on one H100.", "PBE0 relaxation, in the main cell, 6 runs: 5 to 8 s each on one H100.", "PBE0 band edges, in the primitive cell (3 atoms): 6 s on 32 vCPUs (AMD EPYC)."]}